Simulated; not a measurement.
{"formula": "La2Si2O7", "space_group": "P-1", "property": "point defect", "of": {"defect": "interstitial H"}, "method": {"name": "r²SCAN supercell at one k-point, searched from several starting structures in PBEsol, corrected for its size, and set against HSE06's band edges, with the energies of the states that are stable or nearly so from a larger supercell of 176 atoms", "program": "VASP 6.6.1, with our DFT code for the band edges and the permittivity, and pydefect 0.10.1 for the correction", "known_error": "Hydrogen's levels were 0.07 eV from measured ones on average in eight semiconductors, though in wide gaps it came out deep where a shallow state is also seen; formation energies were 0.5 eV off for Schottky and Frenkel pairs, nearly all in halides, and a like calculation of neutral oxygen vacancies was 0.8 eV off; those tests had no larger supercell."}, "notes": ["Charges from +1 to −1 were calculated, in a supercell of 88 atoms whose images lie 9.6 Å apart. There, at one mean-value k-point, away from Γ, VASP relaxed 43 defect structures with PBEsol, and then, with r²SCAN, the best at each charge that the defect held. A relaxation stops, often at its first step in the second functional, once it is predicted to gain under 4 meV more in the first or 8 meV in the second, and that gain is counted. One that runs out of steps may have up to 50 meV left. The size correction (after Kumagai and Oba) uses a static permittivity of 12.8 to 15.3 by axis.", "Only its likeliest places were calculated, so a lower one may have been missed. Only the nearest neighbours are listed, so longer bonds may be left out. HSE06 often makes so wide a gap too narrow, by a few tenths of an eV or, in the widest, by over 2 eV, so levels may lie further from one edge or both than is given, and one just inside the true gap may be missed. The edges' error also passes into the formation energies of charged states, and of those with a shallow or localised carrier.", "The remaining notes are on the crystal's structure and ground state.", "The gap in r²SCAN is typically 20 to 30% too narrow, by our tests."], "caution": "Some of these results are doubtful; see the notes after them.", "values": {"host_band_gap_eV": 6.84, "stable_charges": [1, -1], "transition_levels": [{"charges": "+1/-1", "above_valence_band_eV": 4.21, "below_conduction_band_eV": 2.63}], "formation_energy_with_fermi_level_at_valence_band_top_eV": {"+1": -2.49, "-1": 5.92}, "formation_energy_with_fermi_level_in_mid_gap_eV": 0.93, "growth_for_these_energies": {"favours_the_defect": "most", "chemical_potentials_from_elements_at_0_K_eV": {"H": -0.71}, "in_equilibrium_with": ["H₂ gas at 1000 K and 1 bar"]}}, "structure": {"cell": {"a": 6.82, "b": 6.875, "c": 12.517, "alpha": 82.84, "beta": 88.3, "gamma": 88.88}, "sites": [["La", "2i", 0.0809, 0.3337, 0.1558], ["La", "2i", 0.2377, 0.7152, 0.3517], ["La", "2i", 0.3226, 0.2631, 0.8615], ["La", "2i", 0.3692, 0.8671, 0.6394], ["Si", "2i", 0.1625, 0.8141, 0.0885], ["Si", "2i", 0.1634, 0.1942, 0.4118], ["Si", "2i", 0.2268, 0.3956, 0.6068], ["Si", "2i", 0.4302, 0.7844, 0.8962], ["O", "2i", 0.0037, 0.3266, 0.9517], ["O", "2i", 0.0182, 0.8663, 0.6546], ["O", "2i", 0.0608, 0.9817, 0.1499], ["O", "2i", 0.0766, 0.4155, 0.7086], ["O", "2i", 0.0926, 0.2832, 0.5242], ["O", "2i", 0.2937, 0.6384, 0.8385], ["O", "2i", 0.2974, 0.3521, 0.3363], ["O", "2i", 0.2995, 0.9035, 0.9827], ["O", "2i", 0.3035, 0.5971, 0.5423], ["O", "2i", 0.3085, 0.67, 0.1655], ["O", "2i", 0.3072, 0.0053, 0.447], ["O", "2i", 0.3804, 0.3151, 0.045], ["O", "2i", 0.4026, 0.2505, 0.6531], ["O", "2i", 0.4886, 0.9621, 0.8039]], "relaxed_in": "r²SCAN", "starting_structure": "a measured one from the Crystallography Open Database"}, "ground_state": {"method": "r²SCAN", "program": "our DFT code", "energy_above_hull_meV_per_atom": 0, "magnetic_order": "none"}, "notes_on_the_results": {"notes": ["Aligned by the mean electrostatic potential, HSE06's valence-band top lies 0.76 eV below r²SCAN's, and its conduction-band bottom 0.64 eV above r²SCAN's, whose gap is 5.44 eV with the supercell's settings. Unless it is said below, a deep level stays put while those edges move, so its depth changes by that edge's shift.", "With r²SCAN, VASP also relaxed the states that are stable or nearly so in a larger supercell, of 176 atoms whose images lie 13.8 Å apart, and corrected them likewise. That changed their energies by −0.02 eV at +1, −0.01 eV at 0 and −0.01 eV at −1. The results include those changes, while the structures and any other state's energy are the first cell's. Counting from the valence-band top, the first cell alone gave (+1/−1) at 4.20 eV.", "The level (+1/−1) takes more than one electron at once (negative U), and there the charge 0 lies 1.19 eV higher.", "At a charge of +1, it has 1 O at 1.03 Å. At a charge of −1, it has 1 Si at 1.76 Å and 2 La at 2.38 to 2.50 Å.", "Much of the conduction-band bottom lies on La, whose 4f levels r²SCAN misplaces, so the defect's levels are less sure than usual.", "With the Fermi level at the valence-band top, the formation energy is 2.91 eV at a charge of 0. By these runs that charge is never stable.", "H₂ is taken as no richer than at 1000 K and 1 bar, and all else is at 0 K. Steam and hydrogen's other gaseous compounds are counted only as solids at 0 K, so in a crystal that hydrogen reduces easily the true formation energy is higher. With the Fermi level less than 2.49 eV above the valence-band top, or less than 0.92 eV below the conduction-band bottom, its energy is below zero, so it would form until it had pushed the Fermi level back."]}, "run_times": {"this_property": ["Our DFT code, r²SCAN single point (44 atoms, 16 k-points): 25 s on 4 vCPUs (Intel Xeon 6975P-C).", "Our DFT code, HSE06 single point with band energies (44 atoms, 12 k-points, bands at 8 k-points): 15 min on 16 vCPUs (AMD EPYC).", "Our DFT code, r²SCAN single point with band energies (44 atoms, 36 k-points, bands at 4 k-points): 16 s on 16 vCPUs (AMD EPYC).", "Our DFT code, r²SCAN DFPT Γ-point phonons, permittivity and Born charges with their ground state (44 atoms, 16 k-points, further k-points of its own for the field's response): 1.8 min on 16 vCPUs (AMD EPYC).", "pydefect, finite-size charge corrections, 44 runs: 2 to 4 s each on 4 vCPUs, summing to 97 s.", "Its runs, timed or not, include those on the perfect crystal, and any on an element, but not those behind its hull of competing phases."]}}